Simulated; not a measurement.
{"formula": "Y2ScZrSb4", "space_group": "P2/m", "property": "Mössbauer parameters", "of": {"nucleus": "121Sb"}, "method": {"name": "r²SCAN+rVV10", "program": "dft", "known_error": "In our tests its isomer shifts missed 16 measured ones by 0.5 mm/s on average, and its quadrupole couplings missed 83 measured ones of various elements, three of them Sb's, by 10% in the median."}, "notes": ["The parameters are for atoms at rest. Velocities are for the γ ray of 37.13 keV. The coupling is eQVzz, for the ground level's tabulated quadrupole moment Q of −543 mb (Stone, IAEA, INDC(NDS)-0833, 2021). A site's number counts its element's sites in the structure's order.", "The isomer shift is against InSb, from the density at the nucleus by a straight line that is fitted to the measured shifts of 16 sites. In our tests that line put InSb itself at +0.47 mm/s, and not at zero. How well it ranks similar crystals hasn't been tested.", "Spin–orbit coupling is left out, which can move the gradients at and beside Sb. In our tests it moved some heavy elements' by next to nothing, and Bi's in Bi₂Se₃ by over half.", "Where the asymmetry is near 1, the signs and Vzz's axis say little."], "caution": "Some of these results are doubtful; see the notes after them.", "values": {"sites": {"Sb1": {"isomer_shift_mm_per_s": 1.48, "quadrupole_coupling_mm_per_s": -0.07, "Vzz_1e21_V_per_m2": 0.166, "asymmetry": 0.58, "Vzz_axis": "along its bonds to Y and Zr"}, "Sb2": {"isomer_shift_mm_per_s": 1.49, "quadrupole_coupling_mm_per_s": 0.27, "Vzz_1e21_V_per_m2": -0.63, "asymmetry": 0.91, "Vzz_axis": "along its bonds to Sc and Y"}}, "mean_isomer_shift_mm_per_s": 1.48}, "structure": {"cell": {"a": 7.345, "b": 4.236, "c": 7.36, "beta": 109.28}, "sites": [["Y", "1a", 0, 0, 0], ["Y", "1e", 0.5, 0.5, 0], ["Sc", "1f", 0, 0.5, 0.5], ["Zr", "1g", 0.5, 0, 0.5], ["Sb", "2m", 0.2448, 0, 0.7349], ["Sb", "2n", 0.2544, 0.5, 0.2645]], "relaxed_in": "r²SCAN+rVV10", "starting_structure": "a calculated one from the Alexandria database"}, "ground_state": {"method": "r²SCAN+rVV10", "program": "dft", "energy_above_hull_meV_per_atom": 28, "magnetic_order": "none"}, "notes_on_the_results": {"notes": ["At Sb1, a coarser mesh of k-points changes the quadrupole coupling by 0.01 mm/s.", "At Sb2, a coarser mesh of k-points changes the quadrupole coupling by 0.03 mm/s.", "By Löwdin's projections, Sb1's valence shell holds 1.55 s and 4.00 p electrons, of which the p orbital along the axis of Vzz holds 1.32 electrons, and the two across it 1.34 each on average; Sb2's valence shell holds 1.54 s and 3.94 p electrons, of which the p orbital along the axis of Vzz holds 1.33 electrons, and the two across it 1.31 each on average. These counts move charge from anions to cations, so they compare only between sites with like neighbours, and to about 0.03 electron. In our tests an imbalance of under 0.2 electron followed the gradient poorly. In a few test crystals an s electron was worth about −19 mm/s of shift, and a p electron +1."]}, "run_times": {"this_property": ["r²SCAN+rVV10 single point with electric field gradients, 2 runs (8 atoms): 19 s (864 k-points) and 31 s (1,760 k-points) on 16 vCPUs (AMD EPYC).", "r²SCAN+rVV10 single point (8 atoms, 384 k-points): 15 s on 16 vCPUs (AMD EPYC).", "Together these used 17 vCPU-minutes."]}}